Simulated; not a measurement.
{"material": "amorphous SiO₂/largely crystalline HfO₂ with an oxide layer of 75% Zr and 25% Sr", "family": "dipole layers between amorphous silica and largely crystalline hafnia", "design": {"dopant": "Sr", "codopant": "Zr", "share": 75}, "added_cations_1e14_per_cm2": {"Sr": 1.81, "Zr": 5.44}, "method": "Learned potentials made this structure. NEP89 quenched the two films, and PET-MAD relaxed them, and then, with every mass set to 25 u, melted the middle of the stack at 5000 K, held it at 3200 K for 4.5 ps, cooled it to 1400 K in 9 ps and then to 100 K, and relaxed it. r²SCAN at 500 eV (PAW, Γ point, dipole correction) then relaxed it for up to 12 steps, towards 0.12 eV/Å. Atoms tagged 0 stayed where the potentials put them, and those tagged 2 moved as one body. The undoped stacks' and crystalline oxides' values were calculated beforehand in the DFT code, with the same PAW files. A threshold shift is the vacuum step of a blank, which is the same stack with a layer of HfO₂, less this stack's.", "check_against_measurements": "This method missed its check: for six elements, differences between mean shifts were 0.32 V off, where 0.25 was allowed and predicting no change gives 0.44. That supports a large change's direction, and not its size. The other quantities are unchecked. Measured with Sr alone, in other stacks: the most negative of five caps of unknown dose (Kirsch et al., Applied Physics Letters, 2008), whose shifts were 0.25 to 0.6 V in size (Sivasubramani et al., VLSI Symposium 2007). No measured shift was compared for Zr.", "limits": "There is no silicon channel, gate metal or fixed charge, and the layer was put at the interface by hand. The potentials have no explicit long-range electrostatics. PET-MAD's energies favour large dipoles more than r²SCAN's do, so it probably exaggerates differences between layers. The slab's free faces can set its gap. The melt's height is fixed by an assumed volume for each oxide, which the added thickness mostly repeats.", "note": "This is one small glass. Its step scatters from glass to glass by 0.6 to 1.2 V, depending on the layer, so only the mean of many is a prediction. A state's shares are as the DFT code divides it among the atoms, and another division would give other shares.", "zero_of_the_shifts": "The blank only adds HfO₂ to HfO₂, which should shift nothing, yet its vacuum step lies 0.26 ± 0.05 V from that of the stack with no layer, for an unknown cause. So the zero of these shifts is unsure by about that much, and those from the blank were mostly more negative than the measured ones.", "threshold_shift_of_all_cells_V": {"mean": -0.429, "standard_error": 0.064, "cells": 127, "mean_from_the_stack_with_no_layer": -0.161}, "r2SCAN": {"vacuum_step_hafnia_less_silica_eV": 0.729, "slab_gap_eV": 3.615, "highest_filled_state_shares": {"O": 0.95, "Si": 0.0, "Hf": 0.04, "Zr": 0.0, "Sr": 0.0}, "lowest_empty_state_shares": {"O": 0.66, "Si": 0.34, "Hf": 0.0, "Zr": 0.0, "Sr": 0.0}, "threshold_shift_V": -2.519, "largest_force_left_eV_per_angstrom": 0.117, "dopants": {"Sr": {"effective_coordination_number": 5.68, "oxygen_bond_angstrom": 2.506, "share_of_its_oxygens_on_Si": 0.15, "share_of_its_oxygens_on_Hf": 0.69}, "Zr": {"effective_coordination_number": 5.16, "oxygen_bond_angstrom": 2.072, "share_of_its_oxygens_on_Si": 0.36, "share_of_its_oxygens_on_Hf": 0.56}}, "Si_O_Si_bridges": 42, "oxygens_on_one_Si": 11, "O_O_bonds": 0}, "structure_from_the_learned_potentials": {"cell_angstrom": [10.5, 10.5, 29.0], "elements": "O O Si O Si O Si O O O O Si O Si O O Si O O O O O O Si O O O O Si O O O Si Si Si O O Si O O Si O Si O O Si Si O O Si O Si Si O Si Si O O O O O O O O O O O Si O O Si Si Hf O O Hf O Hf Hf O O O O O O Hf O Hf O O O O O Hf Hf O Hf Hf O O Hf Hf O O Hf Hf Hf O O Hf O Hf O O O O O O Hf Hf O O O Hf O Hf O O O O O O O O O O O O Hf O O O Hf Hf Zr O O O Sr O O Zr O Zr Sr O O O Zr O O Zr O O O Zr", "tags": "1110001100010010101011111100111101111010010011000101000010111001101101012222221122122222112122221221112112112121112222121212112111211111211211211111111111111111111111", "positions_angstrom": [[7.193, 2.858, 10.317], [3.605, 5.942, 9.674], [1.176, 7.449, 11.263], [10.055, 2.446, 8.953], [4.059, 4.326, 6.003], [10.076, 6.903, 7.795], [4.945, 6.472, 10.513], [4.833, 3.517, 14.646], [9.13, 8.247, 5.917], [6.52, 6.773, 7.758], [8.006, 0.011, 5.849], [4.839, 0.466, 11.932], [5.602, 4.932, 5.938], [1.937, 6.441, 5.696], [1.475, 7.282, 9.633], [5.473, 0.71, 6.586], [4.589, 7.992, 13.263], [7.048, 4.171, 7.99], [8.664, 5.426, 11.508], [9.766, 10.467, 7.702], [8.712, 0.661, 10.237], [5.496, 7.836, 9.795], [4.179, 0.661, 10.425], [3.648, 1.778, 9.379], [4.821, 2.934, 9.221], [10.066, 7.61, 11.327], [3.003, 5.303, 5.158], [2.064, 6.485, 7.321], [7.708, 1.572, 11.19], [7.319, 4.392, 14.051], [1.337, 4.492, 8.917], [4.617, 6.86, 12.038], [3.913, 1.186, 6.43], [8.583, 6.996, 11.097], [6.239, 3.788, 9.423], [6.442, 0.718, 11.733], [1.881, 8.706, 11.84], [9.46, 9.825, 6.212], [5.916, 5.176, 10.239], [7.665, 1.368, 8.043], [1.809, 9.397, 5.953], [8.131, 7.519, 9.593], [6.841, 5.403, 6.935], [6.835, 9.361, 7.962], [7.541, 7.76, 12.045], [0.837, 3.144, 9.756], [6.793, 7.977, 8.817], [0.389, 10.054, 5.428], [3.007, 0.001, 5.72], [3.596, 2.823, 13.837], [3.948, 2.685, 5.711], [2.696, 5.267, 8.585], [1.074, 7.456, 8.156], [0.328, 6.162, 5.39], [9.141, 1.09, 8.718], [9.542, 6.713, 6.268], [4.162, 1.574, 12.922], [3.537, 4.511, 7.484], [2.438, 2.32, 14.868], [0.02, 0.54, 15.868], [1.68, 5.994, 11.788], [3.166, 1.264, 7.875], [1.465, 8.93, 7.516], [0.527, 3.635, 11.274], [4.668, 9.495, 12.571], [2.218, 7.992, 5.191], [2.832, 3.854, 12.794], [6.43, 3.541, 15.129], [8.254, 5.712, 6.155], [2.198, 2.284, 9.911], [6.946, 0.243, 7.092], [1.408, 4.546, 12.418], [9.79, 8.85, 23.405], [2.786, 2.353, 21.836], [8.035, 4.757, 23.832], [8.038, 0.943, 22.317], [9.784, 2.355, 21.833], [4.537, 0.943, 22.32], [4.474, 5.464, 18.29], [8.318, 3.607, 19.211], [2.786, 7.601, 21.82], [1.038, 9.995, 23.837], [1.072, 8.699, 16.163], [8.041, 9.999, 23.838], [9.788, 5.074, 22.017], [6.288, 8.852, 23.409], [6.286, 10.328, 22.028], [1.039, 6.189, 22.3], [5.893, 4.265, 19.065], [6.526, 9.095, 18.017], [4.534, 9.998, 23.843], [0.868, 8.968, 19.636], [9.793, 7.601, 21.817], [2.788, 3.606, 23.418], [6.287, 3.61, 23.413], [8.035, 2.313, 23.789], [2.559, 2.371, 19.596], [9.786, 3.607, 23.415], [9.789, 10.328, 22.021], [4.538, 9.048, 19.904], [6.213, 7.869, 16.357], [7.705, 5.224, 18.075], [4.539, 2.311, 23.793], [3.022, 4.031, 18.387], [6.225, 7.95, 19.784], [1.038, 0.942, 22.315], [9.919, 2.44, 19.634], [0.984, 6.444, 20.14], [1.037, 7.553, 23.776], [9.707, 7.639, 19.71], [1.038, 4.751, 23.833], [1.153, 5.172, 18.417], [4.54, 8.972, 16.193], [8.065, 8.991, 20.075], [6.288, 5.074, 22.012], [8.04, 7.559, 23.771], [6.283, 2.354, 21.833], [2.789, 5.071, 22.019], [2.766, 8.068, 19.744], [8.038, 6.192, 22.298], [2.065, 1.33, 17.796], [4.539, 4.756, 23.834], [7.963, 6.416, 20.11], [2.787, 8.85, 23.408], [9.537, 8.765, 17.86], [8.072, 10.334, 18.581], [1.033, 2.308, 23.79], [4.509, 6.465, 20.128], [8.106, 1.203, 20.241], [7.62, 9.546, 15.577], [6.29, 7.604, 21.819], [2.718, 9.158, 17.97], [0.996, 3.718, 19.949], [9.708, 6.08, 18.247], [9.777, 0.909, 18.29], [5.96, 7.816, 14.208], [4.541, 7.558, 23.771], [4.556, 6.367, 16.439], [6.472, 2.484, 19.681], [2.787, 10.326, 22.024], [9.725, 7.613, 14.362], [4.5, 1.7, 19.935], [4.538, 6.19, 22.298], [0.874, 10.044, 17.792], [10.014, 7.241, 16.327], [6.696, 1.276, 18.14], [2.744, 6.654, 18.273], [6.888, 1.97, 15.096], [4.55, 0.221, 17.749], [3.255, 7.833, 14.194], [6.237, 6.663, 18.185], [8.048, 8.483, 13.816], [9.614, 2.712, 14.862], [8.951, 4.078, 13.019], [0.992, 9.495, 13.813], [7.997, 6.684, 16.363], [1.117, 6.039, 16.462], [1.058, 1.168, 20.238], [2.985, 7.723, 16.275], [9.006, 10.194, 13.389], [8.515, 2.2, 12.434], [0.752, 2.408, 16.012], [0.187, 3.504, 17.583], [6.71, 4.202, 16.594], [0.333, 4.622, 13.596], [8.572, 0.927, 14.875]]}, "structure_after_r2SCAN": {"cell_angstrom": [10.5, 10.5, 29.0], "elements": "O O Si O Si O Si O O O O Si O Si O O Si O O O O O O Si O O O O Si O O O Si Si Si O O Si O O Si O Si O O Si Si O O Si O Si Si O Si Si O O O O O O O O O O O Si O O Si Si Hf O O Hf O Hf Hf O O O O O O Hf O Hf O O O O O Hf Hf O Hf Hf O O Hf Hf O O Hf Hf Hf O O Hf O Hf O O O O O O Hf Hf O O O Hf O Hf O O O O O O O O O O O O Hf O O O Hf Hf Zr O O O Sr O O Zr O Zr Sr O O O Zr O O Zr O O O Zr", "tags": "1110001100010010101011111100111101111010010011000101000010111001101101012222221122122222112122221221112112112121112222121212112111211111211211211111111111111111111111", "positions_angstrom": [[7.199, 2.867, 10.311], [3.607, 5.941, 9.628], [1.146, 7.508, 11.219], [10.055, 2.446, 8.953], [4.059, 4.326, 6.003], [10.076, 6.903, 7.795], [4.922, 6.479, 10.488], [4.727, 3.66, 14.504], [9.13, 8.247, 5.917], [6.52, 6.773, 7.758], [8.006, 0.011, 5.849], [4.761, 0.519, 11.891], [5.602, 4.932, 5.938], [1.937, 6.441, 5.696], [1.484, 7.265, 9.615], [5.473, 0.71, 6.586], [4.37, 8.053, 13.144], [7.048, 4.171, 7.99], [8.732, 5.421, 11.375], [9.766, 10.467, 7.702], [8.69, 0.658, 10.228], [5.487, 7.837, 9.77], [4.13, 0.69, 10.38], [3.637, 1.822, 9.357], [4.832, 2.946, 9.19], [10.039, 7.685, 11.282], [3.003, 5.303, 5.158], [2.064, 6.485, 7.321], [7.67, 1.555, 11.174], [7.2, 4.48, 13.794], [1.299, 4.519, 8.866], [4.484, 6.886, 11.966], [3.913, 1.186, 6.43], [8.583, 6.997, 11.055], [6.242, 3.799, 9.424], [6.372, 0.736, 11.686], [1.842, 8.808, 11.699], [9.46, 9.825, 6.212], [5.903, 5.183, 10.236], [7.665, 1.368, 8.043], [1.809, 9.397, 5.953], [8.152, 7.557, 9.551], [6.841, 5.403, 6.935], [6.835, 9.361, 7.962], [7.454, 7.657, 11.97], [0.819, 3.185, 9.732], [6.793, 7.977, 8.817], [0.389, 10.054, 5.428], [3.007, 0.001, 5.72], [3.51, 2.91, 13.737], [3.948, 2.685, 5.711], [2.676, 5.274, 8.567], [1.074, 7.456, 8.156], [0.328, 6.162, 5.39], [9.141, 1.09, 8.718], [9.542, 6.713, 6.268], [4.098, 1.634, 12.868], [3.537, 4.511, 7.484], [2.332, 2.465, 14.758], [-0.132, 0.701, 15.564], [1.628, 6.061, 11.762], [3.166, 1.264, 7.875], [1.465, 8.93, 7.516], [0.486, 3.673, 11.237], [4.533, 9.544, 12.465], [2.218, 7.992, 5.191], [2.798, 3.908, 12.639], [6.336, 3.653, 14.916], [8.254, 5.712, 6.155], [2.201, 2.365, 9.876], [6.946, 0.243, 7.092], [1.365, 4.606, 12.366], [9.444, 9.065, 23.151], [2.44, 2.568, 21.582], [7.689, 4.972, 23.578], [7.693, 1.158, 22.063], [9.438, 2.57, 21.579], [4.191, 1.158, 22.066], [4.134, 5.66, 18.098], [7.978, 3.81, 19.033], [2.441, 7.816, 21.566], [0.692, 10.21, 23.583], [0.77, 8.814, 15.934], [7.695, 10.214, 23.584], [9.442, 5.288, 21.763], [5.943, 9.066, 23.155], [5.941, 10.542, 21.774], [0.694, 6.403, 22.046], [5.559, 4.424, 18.752], [6.189, 9.294, 17.765], [4.189, 10.213, 23.588], [0.538, 9.17, 19.384], [9.447, 7.816, 21.563], [2.443, 3.821, 23.164], [5.942, 3.824, 23.159], [7.69, 2.528, 23.535], [2.222, 2.571, 19.376], [9.44, 3.822, 23.161], [9.444, 10.542, 21.767], [4.208, 9.244, 19.642], [5.88, 8.005, 16.187], [7.408, 5.405, 17.886], [4.193, 2.526, 23.539], [2.684, 4.227, 18.175], [5.906, 8.165, 19.544], [0.692, 1.157, 22.061], [9.586, 2.624, 19.359], [0.653, 6.657, 19.9], [0.692, 7.767, 23.522], [9.373, 7.857, 19.471], [0.692, 4.966, 23.579], [0.828, 5.354, 18.231], [4.23, 9.138, 15.945], [7.737, 9.204, 19.802], [5.942, 5.289, 21.758], [7.695, 7.774, 23.517], [5.937, 2.568, 21.579], [2.444, 5.286, 21.765], [2.43, 8.284, 19.504], [7.693, 6.406, 22.044], [1.728, 1.541, 17.537], [4.194, 4.97, 23.58], [7.629, 6.626, 19.874], [2.442, 9.064, 23.154], [9.23, 8.949, 17.611], [7.736, 10.537, 18.288], [0.688, 2.523, 23.536], [4.174, 6.662, 19.894], [7.784, 1.388, 19.963], [7.455, 9.782, 15.379], [5.944, 7.819, 21.565], [2.397, 9.379, 17.719], [0.656, 3.915, 19.75], [9.38, 6.265, 18.029], [9.439, 1.101, 17.964], [5.732, 7.899, 14.074], [4.196, 7.773, 23.517], [4.255, 6.532, 16.248], [6.141, 2.667, 19.436], [2.442, 10.541, 21.77], [9.516, 7.664, 14.155], [4.158, 1.897, 19.686], [4.192, 6.405, 22.044], [0.542, 10.216, 17.53], [9.735, 7.372, 16.134], [6.349, 1.476, 17.889], [2.407, 6.863, 18.038], [6.743, 2.078, 14.864], [4.213, 0.44, 17.462], [3.006, 7.887, 14.008], [5.926, 6.837, 17.975], [7.812, 8.531, 13.721], [9.41, 2.889, 14.729], [8.924, 4.104, 12.961], [0.712, 9.566, 13.581], [7.689, 6.93, 16.097], [0.797, 6.136, 16.261], [0.712, 1.359, 19.965], [2.68, 7.894, 16.079], [8.799, 10.18, 13.154], [8.47, 2.172, 12.431], [0.586, 2.583, 15.864], [-0.128, 3.657, 17.404], [6.648, 4.339, 16.348], [0.322, 4.654, 13.566], [8.418, 1.04, 14.591]]}, "run_times": ["melt and quench of 2 cells with the learned potential PET-MAD, 64 runs (166 atoms): 2,000 to 5,212 s each on 4 vCPUs (AMD EPYC, Intel Xeon).", "r²SCAN relaxation, 128 runs (166 atoms): 101 to 847 s each on 16 vCPUs (AMD EPYC, Intel Xeon).", "HSE06 single point, 4 runs (166 atoms): 490 to 643 s each on 16 vCPUs (AMD EPYC)."]}